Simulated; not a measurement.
{"formula": "Ta5Si3", "space_group": "I4/mcm", "property": "relaxed structure and ground state", "method": {"name": "r²SCAN0", "program": "dft", "in_general": "The crystal is relaxed with density functional theory in a plane-wave PAW code, using r²SCAN0, a hybrid of r²SCAN with a quarter of exact exchange, with spin. DFT starts from a learned potential's guess (PET-MAD or PET-OMat) where that lies near the starting structure, and from the starting structure too where the guess goes far. A few collinear magnetic orders are tried wherever a moment survives, and the relaxation keeps the starting symmetry unless such an order lowers it. All this is at 0 K, for perfectly ordered crystals, without zero-point energy, spin–orbit coupling, a Hubbard U or long-range dispersion forces. Here r²SCAN relaxes each crystal first and searches its magnetic orders. r²SCAN0 then relaxes it again on a coarser k-mesh, and its energy is corrected to the usual mesh by the change that r²SCAN shows between the two. In HSE06, where we tested it, that leaves an error of about 2 meV per atom in an insulator, and up to 20 in a metal. Where both functionals give a crystal no moments and a gap of over 0.15 eV, and r²SCAN shows that the coarser mesh displaces its structure, that is corrected in the same way."}, "notes": ["r²SCAN0 began from r²SCAN's result, and ran on a coarser k-mesh. Its energy is corrected to the usual mesh by the change that r²SCAN shows between the two, which in a metal leaves it uncertain by 5 to 20 meV per atom."], "structure": {"cell": {"a": 6.496, "c": 11.842}, "sites": [["Ta", "4c", 0, 0, 0], ["Ta", "16l", 0.1657, 0.6657, 0.1496], ["Si", "4a", 0, 0, 0.25], ["Si", "8h", 0.3705, 0.8705, 0]], "relaxed_in": "r²SCAN0", "starting_structure": "a measured one from the Crystallography Open Database", "before_relaxation": {"space_group": "I4/mcm", "cell": {"a": 6.517, "c": 11.873}, "sites": [["Ta", "4c", 0, 0, 0], ["Ta", "16l", 0.166, 0.666, 0.15], ["Si", "4a", 0, 0, 0.25], ["Si", "8h", 0.375, 0.875, 0]]}}, "values": {"volume_Å3_per_atom": 15.62, "density_g_per_cm3": 13.15, "formation_energy_eV_per_atom": -0.807, "band_gap_eV": 0.0, "magnetic_order": "none"}, "measured": ["Measured at an unlisted temperature: a = 6.517 Å and c = 11.873 Å (Planseeberichte für Pulvermetallurgie 9, 54, 1961; COD 1528331). The relaxed volume is 0.9% smaller. In the measured cell, the relaxed fractional coordinates put every atom within 0.05 Å of its measured place. One Si atom's nearest Si in the measured crystal lies at 2.30 Å, and in the relaxed one those two lie 2.38 Å apart. Either the calculation or the measurement may be at fault, since published coordinates are often much less sure than the cell."], "notes_on_the_results": {"notes": ["Relaxed Ta₅Si₃: space group I4/mcm, 16 atoms in the primitive cell, 15.62 Å³ per atom, 13.15 g/cm³", "Neighbours: Ta1 has 6 Si (4 at 2.55 and 2 at 2.96 Å) and 8 Ta at 3.00 Å. Ta2 has 5 Si (1 at 2.58, 2 at 2.62 and 2 at 2.70 Å) and 10 Ta at 2.84 to 3.43 Å. Si1 has 10 Ta (8 at 2.70 and 2 at 2.96 Å). Si2 has 1 Si at 2.38 Å and 8 Ta (2 at 2.55, 2 at 2.58 and 4 at 2.62 Å).", "Formation energy: −0.807 eV per atom, from bcc Ta (space group Im-3m) and Si (space group Fd-3m).", "Magnetism: no moments. No lower state with moments came from a search in r²SCAN, or from a start with high spins in r²SCAN0.", "r²SCAN had relaxed the crystal to 15.79 Å³ per atom.", "Band gap (r²SCAN0): none, so it is a metal."]}, "run_times": {"this_calculation": ["r²SCAN single point, 5 runs (16 atoms): from 5 s (75 k-points) to 16 s (147 k-points, spin-polarised, light settings) on 4 vCPUs, summing to 55 s.", "r²SCAN single point, 2 runs (16 atoms, 432 k-points): 8 s each on 16 vCPUs (AMD EPYC).", "r²SCAN relaxation, 2 runs (16 atoms): 9 s (144 k-points, 5 steps) and 10 s (432 k-points, 3 steps) on 16 vCPUs (AMD EPYC).", "r²SCAN0 single point, 3 runs (16 atoms, 75 k-points): from 2.4 min to 4.0 min (spin-polarised) on 16 vCPUs, summing to 8.8 min.", "r²SCAN0 relaxation (16 atoms, 75 k-points, 6 steps): 9.1 min on 16 vCPUs (Intel Xeon).", "Together these used 5.0 vCPU-hours."]}}